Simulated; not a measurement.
{"formula": "NiSi", "space_group": "Pnma", "property": "a first look at the mean thermal expansion and, from orthorhombic up, each axis's", "method": {"name": "quasi-harmonic phonons in a learned potential, starting from the crystal as relaxed in r²SCAN", "program": "the learned potential PET-OMat", "settings": {"potential": "PET-OMat"}, "run_in": "PET-OMat", "by_quantity": ["Grüneisen parameter: PET-OMat, quasi-harmonic to first order, on a structure that the potential relaxed and DFT didn't, at 300 K", "heat capacity: PET-OMat, quasi-harmonic to first order, at constant pressure, on a structure that the potential relaxed and DFT didn't, at 300 K", "linear thermal expansion: PET-OMat, quasi-harmonic to first order, on a structure that the potential relaxed and DFT didn't, at 300 K; a mean over directions"], "in_general": "The potential, not DFT, relaxes the crystal, whose phonons are calculated with it pulled and pushed. Grüneisen's relation gives the expansion, at the volume of 0 K. A potential's phonons can change erratically with strain. Which axis expands most is often wrong. The potential gives the forces and stresses. Our own scripts relax the crystal and take its compliance and force constants by finite differences, phonopy interpolates those, and the scripts sum over the modes.", "caveats": ["The phonons are on a dense mesh, with the crystal pulled and pushed a little. The axes are those of its cell in Pnma, with a = 5.27, b = 3.23 and c = 5.68 Å. The values along them are very unsure: the length of our pulls alone can part two equivalent directions by 10 × 10⁻⁶/K, as it did when hcp Zr was treated as orthorhombic. It leaves out electrons, spins, defects, melting and other changes of phase, and any anharmonicity beyond the modes' shift with strain.", "This first-order formula was chosen here over the full quasi-harmonic one because it matched measured expansions better, and this crystal may have been among those compared."]}, "caution": "Some of these results are doubtful; see the notes after them.", "values": {"mean_linear_thermal_expansion_at_300_K_by_a_learned_potential_in_10⁻⁶/K": 6.6, "mean_linear_thermal_expansion_from_300_to_1000_K_by_a_learned_potential_in_10⁻⁶/K": null, "mean_Grüneisen_parameter_at_300_K_by_a_learned_potential": 1.23, "thermal_pressure_coefficient_at_300_K_by_a_learned_potential_in_MPa/K": 3.67, "Reuss_bulk_modulus_at_300_K_by_a_learned_potential_in_GPa": null, "heat_capacity_at_constant_pressure_at_300_K_by_a_learned_potential_in_J/(K·mol_of_atoms)": 22.1, "thermal_expansion_along_a_at_300_K_by_a_learned_potential_in_10⁻⁶/K": 35.9, "thermal_expansion_along_b_at_300_K_by_a_learned_potential_in_10⁻⁶/K": -42.3, "thermal_expansion_along_c_at_300_K_by_a_learned_potential_in_10⁻⁶/K": 26.3}, "structure": {"cell": {"a": 5.105, "b": 3.353, "c": 5.559}, "sites": [["Ni", "4c", 0.0079, 0.25, 0.1888], ["Si", "4c", 0.1787, 0.25, 0.584]], "relaxed_in": "r²SCAN", "starting_structure": "a measured one from the Crystallography Open Database"}, "notes_on_the_results": {"notes": ["Thermal expansion, quasi-harmonic to first order, in the learned potential PET-OMat, which learned PBE. The potential itself relaxed the crystal, to 12.12 Å³ per atom, and every value here is for that structure, which DFT didn't relax. The phonons are on a dense mesh, with the crystal pulled and pushed a little. The axes are those of its cell in Pnma, with a = 5.27, b = 3.23 and c = 5.68 Å. The values along them are very unsure: the length of our pulls alone can part two equivalent directions by 10 × 10⁻⁶/K, as it did when hcp Zr was treated as orthorhombic. It leaves out electrons, spins, defects, melting and other changes of phase, and any anharmonicity beyond the modes' shift with strain.", "At 300 K the mean linear coefficient is 6.6 × 10⁻⁶/K: 35.9 along a, −42.3 along b and 26.3 along c. The mean coefficient is 2.4 at 100 K, 5.5 at 200 K and 7.1 at 400 K. By 500 K its length along an axis has changed by over 1.7%, beyond which this first-order theory isn't trusted. At face value, and if the crystal stays solid, it gives an average of 7.4 from 300 to 1000 K, which isn't counted as a result. The modes and the stiffness are kept as at 0 K, so a real crystal's coefficient usually rises further when hot.", "At 300 K the coefficient is the mean Grüneisen parameter, 1.23, times the heat capacity, 2.99 J/(K cm³), over three times the bulk modulus, 184.6 GPa by Reuss's bound, all at the volume that zero-point motion gives at 0 K. The first two multiply to the thermal pressure coefficient, by which the pressure rises at fixed volume: 3.67 MPa/K.", "The lowest third of the modes, at 142 cm⁻¹ on average and with 79% of their kinetic energy on Ni, have a Grüneisen parameter of 0.49, and add 1.0 × 10⁻⁶/K to the mean coefficient. For the middle third (245 cm⁻¹, 54% on Ni) those are 1.53 and 2.8, and for the highest (356 cm⁻¹, 83% on Si) 1.79 and 2.9.", "If the cell were held, the thermal pressure would grow by 5.94 along a, 3.14 along b and 4.70 along c, in MPa/K. The compliances that turn that into strain, at the volume of 0 K, are S₁₁ = 10.4, S₂₂ = 29.0, S₃₃ = 9.58, S₁₂ = −12.9, S₁₃ = 3.19 and S₂₃ = −12.0 per TPa.", "Zero-point motion changes the static crystal's volume by +0.52%, and warming to 300 K by a further +0.33%. The bulk modulus, 163.2 GPa in the static crystal, rises with that, where a crystal's usually falls. So the 196.5 GPa that it comes to when warm isn't counted as a result, and the coefficients, which are divided by it, are less sure. The heat capacity at 300 K is 21.9 J/(K·mol of atoms) at constant volume, and 22.1 at constant pressure."]}, "run_times": {"this_calculation": ["The learned potential PET-OMat, relaxation (8 atoms): 10 s on 4 vCPUs (AMD EPYC).", "The learned potential PET-OMat, relaxation, and quasi-harmonic phonons in supercells (8-atom unit cell): 1.7 min on 4 vCPUs (AMD EPYC).", "Together these used 7.4 vCPU-minutes."]}}